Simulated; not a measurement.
{"formula": "Ti6Co7Al16", "space_group": "Fm-3m", "property": "surface energy and work function", "of": {"face": "(1 1 1)", "terminations": ["3 Ti, with 3 Al at 0.19 Å beneath it as cut", "3 Al, with Al at 0.70 Å beneath it as cut"]}, "method": {"name": "r²SCAN on a slab", "program": "dft", "known_error": "In our r²SCAN tests on four faces of Fe and Ni, work functions were 0.25 to 1.0 eV too low, and Fe's mean surface energy matched measurement; other magnets' are untested."}, "notes": ["The slab was started in the crystal's magnetic order, and no other was tried at the face.", "The surface stress is rough: in our test on one face of a metal, it went from 0.8 to 1.9 N/m with the mesh and the thickness.", "The moments are sizes, for each element's outermost atoms, however deep those lie. Each is within a sphere whose radius is about 0.4 of its atom's shortest bond, so a change in that bond at the face changes the value by that alone.", "The cut breaks 20.3 Al–Al (2.66 to 2.91 Å), 20.3 Ti–Al (2.70 to 2.97 Å), 11.8 Co–Al (2.39 to 2.58 Å) and 10.1 Ti–Co (3.00 Å) bonds per nm², for the two new faces together.", "The slab's two sides differ, so its energy and stress are their means, and any pair of numbers is in the order of the terminations.", "The slab is bare and stoichiometric. A learned potential (PET-OMat) chose its cut and starting positions, from which r²SCAN relaxed it, with its middle held. A reconstruction may have been missed, and no other thickness was tried.", "The remaining notes are on the crystal's structure and ground state.", "r²SCAN puts the magnetic metals Cr, Fe and Co too low in energy beside many of their compounds, so one that has been made can seem unstable, most of all where that element is among its competing phases."], "caution": "The crystal's structure or ground state is in some doubt; see the notes after the results.", "structure": {"cell": {"a": 11.686}, "sites": [["Ti", "24e", 0.3094, 0, 0], ["Co", "4a", 0, 0, 0], ["Co", "24d", 0, 0.25, 0.25], ["Al", "32f", 0.1186, 0.1186, 0.1186], ["Al", "32f", 0.338, 0.338, 0.338]], "relaxed_in": "r²SCAN", "starting_structure": "a calculated one from the Materials Project", "slab": {"atoms": 58, "thickness_A": 13.5, "surface_cell": {"a": 8.26, "b": 8.26, "gamma": 120.0}}}, "values": {"mean_surface_energy_J_per_m2": 1.99, "work_function_eV": [4.0, 4.48], "mean_tensile_surface_stress_averaged_over_directions_N_per_m": 1.7, "outer_atoms_move_out_from_slab_middle_A": [{"Ti": -0.24}, {"Al": -0.04}], "moment_within_spheres_of_topmost_atoms_μB": [{"Ti": 0.64, "Co": 0.62}, {"Ti": 0.56, "Co": {"least": 0.33, "greatest": 0.86}}], "their_moment_within_spheres_in_the_crystal_μB": [{"Ti": 0.31, "Co": 0.25}, {"Ti": 0.31, "Co": 0.27}]}, "ground_state": {"method": "r²SCAN", "program": "dft", "energy_above_hull_meV_per_atom": 23, "magnetic_order": "ferrimagnetic"}, "notes_on_the_results": {"notes": ["The remaining notes are on the crystal's structure and ground state.", "DFT often gives a metal weak moments that the real one lacks, so this one's may not be real."]}, "run_times": {"this_property": ["The learned potential PET-OMat, first guess at the structure, which DFT may not use (29 atoms): 8 s on 4 vCPUs (AMD EPYC).", "The learned potential PET-OMat, screening and relaxations of candidate slabs, 4 runs: from 58 s (at most 96 atoms, 1 face) to 2.8 min (at most 169 atoms, 3 faces) on 16 vCPUs, summing to 6.5 min.", "r²SCAN relaxation in a fixed cell, 4 runs (spin-polarised, cell with vacuum): from 89 s (58 atoms, 25 k-points, 5 steps) to 6.6 min (87 atoms, 20 k-points, 7 steps) on 16 vCPUs (AMD EPYC), summing to 14 min.", "r²SCAN single point, 7 runs (spin-polarised): from 87 s (58 atoms, 49 k-points, cell with vacuum) to 4.2 min (87 atoms, 35 k-points, cell with vacuum) on 16 vCPUs (AMD EPYC), summing to 17 min.", "Together these used 10 vCPU-hours.", "These runs were for 4 cuts of its faces together."]}}